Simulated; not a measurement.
{"formula": "Y16Mg3Ir4Al", "space_group": "R3m", "property": "Mössbauer parameters", "of": {"nucleus": "193Ir"}, "method": {"name": "r²SCAN", "program": "dft", "known_error": "These runs use the DFT code's usual PAW data, as the ground state did."}, "notes": ["The hyperfine field rests on the calculated magnetic order, leaves out its orbital and dipolar parts, which can be as large, and isn't given as a value. It has hardly been tested at this nucleus, and may be several times off.", "Spin–orbit coupling is left out, which can move the gradients at and beside Ir. In our tests it moved some heavy elements' by next to nothing, and Bi's in Bi₂Se₃ by over half.", "The gradients are those of the magnetic state, whose order, uneven filling of the orbitals or slight distortion can give a site a gradient or an asymmetry that the structure's symmetry forbids."], "caution": "The crystal's structure or ground state is in some doubt; see the notes after the results.", "structure": {"cell": {"a": 9.736, "c": 23.644}, "sites": [["Y", "3a", 0, 0, 0], ["Y", "9b", 0.1237, 0.8763, 0.6583], ["Y", "9b", 0.1281, 0.8719, 0.4079], ["Y", "9b", 0.2036, 0.7964, 0.7933], ["Y", "9b", 0.2077, 0.7923, 0.1982], ["Y", "9b", 0.2077, 0.7923, 0.9488], ["Mg", "9b", 0.2297, 0.7703, 0.5356], ["Ir", "3a", 0, 0, 0.2038], ["Ir", "9b", 0.1464, 0.8536, 0.0591], ["Al", "3a", 0, 0, 0.7625]], "relaxed_in": "r²SCAN", "starting_structure": "a guess, made by putting other elements into another crystal's structure, and relaxing or resizing it with learned potentials"}, "values": {"sites": {"Ir1": {"isomer_shift_mm_per_s": 2.63, "quadrupole_splitting_mm_per_s": 4.44, "Vzz_1e21_V_per_m2": 28.8, "asymmetry": 0, "Vzz_axis": "along c", "contact_hyperfine_field_T": null}, "Ir2": {"isomer_shift_mm_per_s": 2.65, "quadrupole_splitting_mm_per_s": 4.43, "Vzz_1e21_V_per_m2": 28.6, "asymmetry": 0.19, "Vzz_axis": "at 47° to its shortest bond (to Y)", "contact_hyperfine_field_T": null}}, "mean_isomer_shift_mm_per_s": 2.65}, "ground_state": {"method": "r²SCAN", "program": "dft", "energy_above_hull_meV_per_atom": 0, "magnetic_order": "ferromagnetic", "kind_of_order_is_decided_in_this_method": false}, "notes_on_the_results": {"notes": ["The parameters are for atoms at rest. Velocities are for the γ ray of 73 keV. The splitting has the sign of eQVzz, for the ground level's tabulated quadrupole moment Q of +751 mb (Stone, IAEA, INDC(NDS)-0833, 2021). A site's number counts its element's sites in the structure's order.", "At Ir1 the calculation gives a contact hyperfine field of −10.5 T, counted as positive along the crystal's net spin moment.", "At Ir2 the calculation gives a contact hyperfine field of −6.0 T, counted as positive along the crystal's net spin moment.", "By Löwdin's projections in the DFT code, Ir1's d orbitals hold 8.19 electrons, and dxy + dx²−y² − (dxz + dyz)/2 − dz² is −0.02, with z along the axis of Vzz; Ir2's d orbitals hold 8.18 electrons, and dxy + dx²−y² − (dxz + dyz)/2 − dz² is −0.02, with z along the axis of Vzz. These counts move charge from anions to cations, so they compare only between sites with like neighbours, and to about 0.03 electron. A positive imbalance makes Vzz more positive, but uneven p orbitals, which aren't counted, often outweigh it.", "The isomer shift is against Ir metal, from the density at the nucleus by a straight line that is fitted to the measured shifts of 7 sites. So few sites make the known error itself unsure, and five of them are complex ions, which we calculated in salts of our own choice.", "The remaining notes are on the crystal's structure and ground state.", "The magnetic order is undecided, since the lowest states are too close to rank with confidence. DFT often gives a metal weak moments that the real one lacks, so this one's may not be real."]}, "run_times": {"this_property": ["r²SCAN single point with electric field gradients (24 atoms, 7×7×7 k-mesh, spin-polarised): 7.6 min on 16 vCPUs (Intel Xeon).", "r²SCAN single point with electric field gradients on a coarser k-mesh as a check (24 atoms, 5×5×5 k-mesh, spin-polarised): 6.1 min on 16 vCPUs (Intel Xeon).", "r²SCAN single point (24 atoms, 5×5×5 k-mesh, spin-polarised): 2.2 min on 16 vCPUs (AMD EPYC).", "Together these used 4.2 vCPU-hours."]}}